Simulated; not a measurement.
{"material": "amorphous SiO₂/largely crystalline HfO₂ with an oxide layer of 50% Ce and 50% Li", "family": "dipole layers between amorphous silica and largely crystalline hafnia", "design": {"dopant": "Li", "codopant": "Ce", "share": 50}, "added_cations_1e14_per_cm2": {"Ce": 3.63, "Li": 3.63}, "method": "Learned potentials made this structure. NEP89 quenched the two films, and PET-MAD relaxed them, and then, with every mass set to 25 u, melted the middle of the stack at 5000 K, held it at 3200 K for 4.5 ps, cooled it to 1400 K in 9 ps and then to 100 K, and relaxed it. r²SCAN at 500 eV (PAW, Γ point, dipole correction) then relaxed it for up to 12 steps, towards 0.12 eV/Å. Atoms tagged 0 stayed where the potentials put them, and those tagged 2 moved as one body. The undoped stacks' and crystalline oxides' values were calculated beforehand in the DFT code, with the same PAW files. A threshold shift is the vacuum step of a blank, which is the same stack with a layer of HfO₂, less this stack's.", "check_against_measurements": "This method missed its check: for six elements, differences between mean shifts were 0.32 V off, where 0.25 was allowed and predicting no change gives 0.44. That supports a large change's direction, and not its size. The other quantities are unchecked. No measured shift was compared for Ce. No measured shift was compared for Li.", "limits": "There is no silicon channel, gate metal or fixed charge, and the layer was put at the interface by hand. The potentials have no explicit long-range electrostatics. PET-MAD's energies favour large dipoles more than r²SCAN's do, so it probably exaggerates differences between layers. The slab's free faces can set its gap. The melt's height is fixed by an assumed volume for each oxide, which the added thickness mostly repeats.", "note": "This is one small glass. Its step scatters from glass to glass by 0.6 to 1.2 V, depending on the layer, so only the mean of many is a prediction. A state's shares are as the DFT code divides it among the atoms, and another division would give other shares.", "zero_of_the_shifts": "The blank only adds HfO₂ to HfO₂, which should shift nothing, yet its vacuum step lies 0.26 ± 0.05 V from that of the stack with no layer, for an unknown cause. So the zero of these shifts is unsure by about that much, and those from the blank were mostly more negative than the measured ones.", "threshold_shift_of_all_cells_V": {"mean": -0.729, "standard_error": 0.064, "cells": 121, "mean_from_the_stack_with_no_layer": -0.467}, "r2SCAN": {"vacuum_step_hafnia_less_silica_eV": -1.628, "slab_gap_eV": 1.388, "highest_filled_state_shares": {"O": 0.92, "Si": 0.03, "Hf": 0.0, "Li": 0.02, "Ce": 0.03}, "lowest_empty_state_shares": {"O": 0.03, "Si": 0.0, "Hf": 0.0, "Li": 0.0, "Ce": 0.96}, "threshold_shift_V": -0.012, "largest_force_left_eV_per_angstrom": 0.065, "dopants": {"Ce": {"effective_coordination_number": 4.29, "oxygen_bond_angstrom": 2.172, "share_of_its_oxygens_on_Si": 0.6, "share_of_its_oxygens_on_Hf": 0.13}, "Li": {"effective_coordination_number": 3.13, "oxygen_bond_angstrom": 1.963, "share_of_its_oxygens_on_Si": 0.69, "share_of_its_oxygens_on_Hf": 0.15}}, "Si_O_Si_bridges": 39, "oxygens_on_one_Si": 18, "O_O_bonds": 0}, "HSE06_on_that_structure": {"vacuum_step_hafnia_less_silica_eV": -1.788, "slab_gap_eV": 2.878}, "structure_from_the_learned_potentials": {"cell_angstrom": [10.5, 10.5, 28.0], "elements": "O O Si O Si O Si O O O O Si O Si O O Si O O O O O O Si O O O O Si O O O Si Si Si O O Si O O Si O Si O O Si Si O O Si O Si Si O Si Si O O O O O O O O O O O Si O O Si Si O O Hf Hf O O O Hf Hf O O O O Hf Hf O Hf O Hf Hf O O O O O O O Hf Hf O O O O O O O O O Hf Hf O O O Hf Hf O O Hf O Hf O O O O Hf O Hf Hf O Hf Hf O O O O O Hf O Hf O O O Li O O O Ce O O O Ce O Li O Ce Li Ce O Li O", "tags": "000011001110110101010000001100001000010110110011101011110100011001001010111221221112122122212111212211112111122112121222212221112221122212121221111111111111111111", "positions_angstrom": [[2.664, 7.051, 7.234], [5.564, 3.476, 7.706], [6.219, 0.589, 6.735], [2.446, 10.055, 8.645], [4.102, 5.388, 10.82], [5.825, 0.908, 10.233], [6.163, 3.412, 6.205], [1.375, 8.033, 5.201], [8.189, 0.102, 10.364], [7.111, 6.821, 10.006], [0.107, 5.968, 11.355], [8.824, 4.387, 7.023], [5.378, 5.791, 11.728], [7.175, 8.495, 13.763], [7.292, 1.156, 7.848], [5.507, 0.516, 15.28], [5.41, 6.345, 5.712], [4.044, 6.688, 9.74], [6.736, 7.254, 5.402], [0.185, 10.341, 9.82], [0.376, 8.959, 7.453], [8.032, 5.595, 7.703], [9.531, 3.603, 8.263], [0.558, 3.048, 8.285], [3.46, 4.846, 8.284], [6.916, 9.828, 6.001], [6.334, 8.056, 15.058], [7.846, 2.674, 9.96], [0.179, 8.973, 5.854], [4.008, 6.889, 5.017], [3.392, 2.081, 8.306], [5.607, 4.732, 5.388], [4.242, 1.46, 15.716], [7.649, 8.38, 6.193], [3.836, 6.4, 8.161], [9.908, 4.815, 5.882], [5.872, 1.86, 5.738], [9.561, 9.978, 10.926], [5.21, 6.528, 7.31], [1.232, 7.986, 9.798], [9.315, 5.494, 15.723], [7.77, 8.082, 7.803], [6.913, 6.225, 11.523], [9.636, 6.644, 9.131], [9.162, 8.438, 5.555], [3.307, 0.58, 7.683], [8.088, 6.815, 8.721], [9.413, 8.361, 11.007], [1.462, 3.546, 15.52], [0.934, 4.253, 5.777], [2.76, 5.265, 11.673], [4.21, 3.451, 8.569], [7.211, 1.25, 9.542], [8.713, 8.868, 14.283], [1.05, 9.331, 8.884], [10.232, 9.238, 13.752], [0.987, 2.714, 5.155], [4.398, 3.842, 10.187], [1.383, 4.032, 7.306], [1.86, 5.415, 5.144], [4.829, 0.07, 7.431], [0.917, 3.073, 9.829], [0.33, 10.186, 14.959], [2.594, 0.757, 6.228], [7.766, 3.491, 6.224], [7.605, 6.602, 18.476], [0.278, 0.039, 5.348], [2.464, 6.873, 5.614], [7.915, 5.007, 11.784], [0.528, 1.597, 7.537], [10.424, 7.238, 10.406], [1.073, 1.298, 6.007], [2.307, 8.5, 17.012], [4.817, 1.641, 17.267], [8.589, 4.937, 18.942], [2.481, 8.656, 22.562], [1.01, 8.659, 21.168], [4.125, 2.901, 15.035], [8.981, 8.668, 20.961], [2.483, 1.654, 22.561], [8.917, 8.537, 18.782], [0.072, 1.533, 17.298], [9.619, 4.652, 17.145], [1.335, 10.408, 22.982], [9.7, 10.366, 19.392], [2.482, 5.152, 22.559], [10.398, 3.406, 21.446], [2.503, 0.025, 18.584], [7.735, 5.158, 22.546], [3.78, 6.905, 22.932], [5.145, 6.907, 21.456], [3.758, 1.695, 18.95], [3.779, 10.406, 22.937], [7.662, 3.275, 18.915], [10.148, 6.868, 19.173], [9.512, 4.584, 14.406], [8.982, 1.657, 20.964], [7.462, 8.843, 17.421], [1.014, 5.155, 21.163], [5.143, 10.407, 21.459], [3.77, 5.321, 18.844], [4.937, 8.62, 17.279], [5.079, 10.401, 19.23], [2.444, 3.024, 18.409], [3.727, 8.661, 20.976], [10.323, 8.834, 17.399], [0.066, 6.532, 15.782], [4.749, 3.516, 19.39], [2.121, 5.253, 17.351], [6.257, 8.658, 21.163], [5.146, 3.406, 21.456], [0.832, 3.425, 17.413], [10.242, 3.434, 19.286], [6.259, 1.655, 21.169], [4.758, 5.53, 16.972], [10.4, 6.907, 21.445], [3.602, 8.655, 18.768], [9.032, 6.91, 22.914], [6.589, 10.405, 22.981], [7.734, 8.658, 22.548], [8.985, 5.159, 20.961], [6.35, 7.08, 16.84], [1.335, 3.407, 22.983], [9.03, 10.41, 22.924], [3.731, 1.654, 20.975], [4.924, 6.906, 19.33], [1.338, 10.294, 16.813], [0.742, 3.546, 12.575], [7.737, 1.656, 22.552], [10.397, 10.41, 21.449], [3.779, 3.402, 22.932], [6.048, 10.371, 17.267], [8.981, 1.698, 18.802], [6.259, 5.158, 21.162], [6.59, 3.41, 22.977], [1.337, 6.904, 22.977], [8.597, 1.455, 14.808], [9.03, 3.408, 22.917], [1.013, 7.083, 17.547], [3.731, 5.153, 20.976], [3.322, 4.583, 15.721], [1.013, 1.658, 21.167], [6.591, 6.909, 22.976], [7.743, 0.844, 17.547], [6.178, 9.785, 11.017], [6.642, 9.776, 12.914], [10.042, 10.329, 12.47], [7.783, 5.972, 15.813], [10.304, 2.28, 14.045], [6.501, 3.281, 13.686], [8.91, 2.336, 12.416], [2.802, 0.734, 15.817], [1.162, 5.794, 13.291], [0.618, 7.967, 13.34], [2.143, 3.515, 11.181], [2.426, 6.998, 19.08], [9.424, 3.731, 10.906], [7.661, 4.737, 13.741], [6.88, 1.513, 13.301], [2.954, 5.875, 14.4], [8.864, 10.406, 15.91], [7.256, 7.286, 12.682]]}, "structure_after_r2SCAN": {"cell_angstrom": [10.5, 10.5, 28.0], "elements": "O O Si O Si O Si O O O O Si O Si O O Si O O O O O O Si O O O O Si O O O Si Si Si O O Si O O Si O Si O O Si Si O O Si O Si Si O Si Si O O O O O O O O O O O Si O O Si Si O O Hf Hf O O O Hf Hf O O O O Hf Hf O Hf O Hf Hf O O O O O O O Hf Hf O O O O O O O O O Hf Hf O O O Hf Hf O O Hf O Hf O O O O Hf O Hf Hf O Hf Hf O O O O O Hf O Hf O O O Li O O O Ce O O O Ce O Li O Ce Li Ce O Li O", "tags": "000011001110110101010000001100001000010110110011101011110100011001001010111221221112122122212111212211112111122112121222212221112221122212121221111111111111111111", "positions_angstrom": [[2.664, 7.051, 7.234], [5.564, 3.476, 7.706], [6.219, 0.589, 6.735], [2.446, 10.055, 8.645], [4.125, 5.392, 10.802], [5.831, 0.916, 10.227], [6.163, 3.412, 6.205], [1.375, 8.033, 5.201], [8.2, 0.137, 10.356], [7.119, 6.803, 9.998], [0.106, 5.972, 11.333], [8.824, 4.387, 7.023], [5.397, 5.776, 11.72], [7.254, 8.517, 13.719], [7.292, 1.156, 7.848], [5.6, 0.476, 15.181], [5.41, 6.345, 5.712], [4.059, 6.694, 9.734], [6.736, 7.254, 5.402], [0.182, 10.349, 9.793], [0.376, 8.959, 7.453], [8.032, 5.595, 7.703], [9.531, 3.603, 8.263], [0.558, 3.048, 8.285], [3.46, 4.846, 8.284], [6.916, 9.828, 6.001], [6.424, 8.099, 15.031], [7.821, 2.705, 9.95], [0.179, 8.973, 5.854], [4.008, 6.889, 5.017], [3.392, 2.081, 8.306], [5.607, 4.732, 5.388], [4.333, 1.412, 15.614], [7.649, 8.38, 6.193], [3.836, 6.4, 8.161], [9.908, 4.815, 5.882], [5.872, 1.86, 5.738], [9.566, 9.994, 10.902], [5.21, 6.528, 7.31], [1.235, 7.993, 9.797], [9.411, 5.466, 15.642], [7.77, 8.082, 7.803], [6.929, 6.221, 11.518], [9.642, 6.649, 9.117], [9.162, 8.438, 5.555], [3.307, 0.58, 7.683], [8.093, 6.816, 8.714], [9.399, 8.377, 10.975], [1.549, 3.52, 15.44], [0.934, 4.253, 5.777], [2.77, 5.274, 11.632], [4.21, 3.451, 8.569], [7.209, 1.272, 9.533], [8.801, 8.85, 14.235], [1.052, 9.332, 8.876], [10.311, 9.225, 13.692], [0.987, 2.714, 5.155], [4.416, 3.841, 10.182], [1.383, 4.032, 7.306], [1.86, 5.415, 5.144], [4.829, 0.07, 7.431], [0.931, 3.067, 9.821], [0.427, 10.164, 14.892], [2.594, 0.757, 6.228], [7.766, 3.491, 6.224], [7.71, 6.54, 18.382], [0.278, 0.039, 5.348], [2.464, 6.873, 5.614], [7.933, 5.01, 11.788], [0.528, 1.597, 7.537], [10.422, 7.248, 10.395], [1.073, 1.298, 6.007], [2.405, 8.463, 16.932], [4.904, 1.595, 17.164], [8.699, 4.886, 18.857], [2.578, 8.614, 22.473], [1.108, 8.617, 21.079], [4.195, 2.848, 14.933], [9.079, 8.626, 20.872], [2.58, 1.612, 22.472], [9.025, 8.49, 18.695], [0.176, 1.496, 17.209], [9.7, 4.595, 17.041], [1.432, 10.366, 22.893], [9.812, 10.323, 19.304], [2.579, 5.11, 22.47], [10.496, 3.364, 21.357], [2.601, -0.01, 18.503], [7.833, 5.116, 22.457], [3.877, 6.863, 22.842], [5.242, 6.865, 21.367], [3.871, 1.659, 18.856], [3.876, 10.364, 22.848], [7.782, 3.226, 18.847], [10.251, 6.816, 19.086], [9.614, 4.572, 14.316], [9.079, 1.615, 20.875], [7.542, 8.794, 17.385], [1.111, 5.113, 21.074], [5.24, 10.365, 21.369], [3.886, 5.278, 18.749], [5.024, 8.576, 17.203], [5.184, 10.366, 19.139], [2.541, 2.962, 18.321], [3.825, 8.619, 20.886], [10.425, 8.787, 17.322], [0.17, 6.495, 15.709], [4.852, 3.474, 19.299], [2.222, 5.202, 17.286], [6.354, 8.616, 21.073], [5.243, 3.364, 21.366], [0.932, 3.39, 17.337], [10.353, 3.404, 19.195], [6.357, 1.613, 21.08], [4.854, 5.485, 16.886], [10.498, 6.865, 21.355], [3.7, 8.626, 18.681], [9.13, 6.868, 22.825], [6.686, 10.363, 22.891], [7.832, 8.616, 22.458], [9.082, 5.117, 20.872], [6.449, 7.04, 16.772], [1.432, 3.365, 22.893], [9.128, 10.368, 22.835], [3.828, 1.612, 20.886], [5.029, 6.861, 19.245], [1.44, 10.257, 16.74], [0.811, 3.55, 12.534], [7.834, 1.614, 22.462], [10.494, 10.368, 21.36], [3.877, 3.36, 22.842], [6.138, 10.32, 17.158], [9.085, 1.645, 18.701], [6.357, 5.116, 21.072], [6.687, 3.368, 22.888], [1.435, 6.862, 22.888], [8.702, 1.439, 14.745], [9.127, 3.366, 22.828], [1.128, 7.042, 17.473], [3.828, 5.111, 20.886], [3.41, 4.536, 15.636], [1.11, 1.616, 21.077], [6.688, 6.867, 22.886], [7.838, 0.784, 17.471], [6.262, 9.814, 11.023], [6.752, 9.797, 12.866], [10.098, 10.331, 12.433], [7.883, 5.962, 15.71], [10.406, 2.239, 13.972], [6.582, 3.309, 13.728], [8.983, 2.318, 12.349], [2.894, 0.681, 15.727], [1.201, 5.769, 13.248], [0.687, 7.96, 13.257], [2.17, 3.51, 11.153], [2.532, 6.963, 18.998], [9.437, 3.756, 10.87], [7.735, 4.745, 13.729], [6.965, 1.564, 13.23], [3.022, 5.84, 14.348], [8.966, 10.388, 15.833], [7.276, 7.287, 12.665]]}, "run_times": ["melt and quench of 2 cells with the learned potential PET-MAD, 64 runs (162 atoms): 2,129 to 5,358 s each on 4 vCPUs (AMD EPYC, Intel Xeon).", "r²SCAN relaxation, 128 runs (162 atoms): 332 to 5,263 s each on 16 vCPUs (AMD EPYC, Intel Xeon).", "HSE06 single point, 4 runs (162 atoms): 456 to 1,578 s each on 16 vCPUs (AMD EPYC, Intel Xeon)."]}